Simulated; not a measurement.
{"property": "binding energies and charge levels of a defect pair", "host": "litharge-type SnO", "formula": "SnO", "space_group": "P4/nmm", "defect": "F on a site of O next to In on a site of Sn", "symbol": "F_O–In_Sn", "method": "The defects' values and the gaps are calculated by DFT, and not measured. The main ones are the hybrid HSE06's, with r²SCAN's beside them where those were obtained. The program is the DFT code, a plane-wave PAW code, at 420 eV, with one mean-value k-point in each supercell. In every functional the cell is held at r²SCAN's lattice, and the host's sites and the distances between them are r²SCAN's. At each charge r²SCAN relaxed many starts in the small cell (sites, bonds made or broken, spins and random moves), and the best of those in the main cell. HSE06 then relaxed the best few at the charges that might be stable, with further starts where a carrier might settle on one atom. Charged cells have Kumagai and Oba's correction (Phys. Rev. B 89, 195205), by our own code, with the static permittivity. Band edges are the perfect crystal's in the same functional, a hybrid's from a coarse mesh plus r²SCAN's change to a fine one, and they aren't shifted to the measured gap. As a check of the size, r²SCAN's lowest structures were relaxed again in the large cell. There is no spin–orbit coupling, dispersion term or vibrational energy. Each run's spin is collinear and fixed. Open shells with no net spin were tried only on dangling bonds in a covalent crystal, or where some moments had turned over by themselves. Holes on separate anions were mostly tried only with parallel spins, so their net spin is undecided.", "known_error": "Against 60 measured levels of pairs, most of them in Si and none a deep one in an oxide, this method's HSE06 missed by 0.09 eV on average and by at most 0.42, so close levels or spins may be in the wrong order, and 14 of the 60 came out metastable or at or beyond a band's edge. Against 18 measured binding energies HSE06 missed by 0.21 eV on average and by at most 0.74, nearly always binding too strongly. Other functionals' values weren't checked against measurements. Levels in wide-gap oxides and nitrides are probably less sure, since they move with the share of exact exchange. The large cell moved about 95% of r²SCAN's levels and bindings by 0.09 eV or less, though it tends to move a layered host's further. Searching 61 defects again, with three times the random moves, found a lower state in HSE06 for 5 of them, by 0.2 to 0.5 eV, and at 7 of 183 stable charges.", "definitions": "The two parts are nearest neighbours of their kinds of site, and an interstitial lies beside its partner or on an atom beside it. A binding energy is the separate parts' energy less the pair's, so it's positive where they attract. At a fixed charge the parts share it in the cheapest way that their counted states allow, which may leave a hole (h⁺) or an electron (e⁻) to the crystal. At a given Fermi level each has its own stable charge, and electrons come and go at that level. A neutral defect is the lowest of its neutral state and its charged ones with their carriers given to the crystal, at the band's edge or self-trapped. Each charge has the lowest sites, shape and spin that were found for it, so a level may join states on unlike sites. Levels are thermodynamic. Stable charges, structures and unlabelled values are HSE06's. A level at or just beyond an edge is of a localised state, and may lie inside the real gap, above all where HSE06's is too narrow. Another functional's values are for the same charges, from its own valence band, and may lie outside its own gap. They're left out where no such state was obtained in it, or its lowest isn't counted. A state isn't counted if a carrier has over 30% of its weight spread on the far half of the atoms, so shallow, hydrogen-like levels are missing, and such a donor or acceptor shows as charged across the gap. Nor is one in which the host breaks down at an extreme charge, by joining its anions with more holes than the parts bring or by further atoms leaving their sites, though most that have a milder charge's shape do count, as do most pairs with v_O at +2. Such states weren't searched in full. A state's energy is its cell's less the perfect cell's, with its electrons exchanged at the valence band's top and no reservoir for its atoms. Its nearest atoms are in Å from its middle. An atom's moment is the spin in its share of the cell, which can be a neighbour's dangling bond's. A small v is a vacancy.", "notes_with_values_in_HSE06_unless_they_name_another_method": ["Some of these results are doubtful; see the notes after them."], "band_gap_eV": {"HSE06": 0.61, "r2SCAN": 0.37}, "binding_energies": {"at_fixed_charge": [{"reaction": "F_O(+1) + In_Sn(-1) → F_O–In_Sn(0)", "binding_eV": {"HSE06": 0.37, "r2SCAN": 0.37, "r2SCAN_in_the_large_cell": 0.36}}], "by_fermi_level_in_HSE06": [{"fermi_level": "the valence band's top", "reaction": "F_O(+1) + In_Sn(-1) → F_O–In_Sn(0)", "binding_eV": {"HSE06": 0.37}}, {"fermi_level": "mid-gap", "reaction": "F_O(+1) + In_Sn(-1) → F_O–In_Sn(0)", "binding_eV": {"HSE06": 0.37}}, {"fermi_level": "the conduction band's bottom", "reaction": "F_O(+1) + In_Sn(-1) → F_O–In_Sn(0)", "binding_eV": {"HSE06": 0.37}}], "between_neutral_defects_in_HSE06": {"binding_eV": {"HSE06": 0.99}, "with_their_carriers_in_the_crystal": ["F_O(+1)", "In_Sn(-1)"]}}, "stable_charges_in_HSE06": [0], "charge_transition_levels": [], "parts_alone": {"F_O": {"stable_charges_in_HSE06": [1], "charge_transition_levels": []}, "In_Sn": {"stable_charges_in_HSE06": [-1], "charge_transition_levels": []}}, "states": [{"method": "HSE06", "charge": 0, "stable_for_fermi_levels_eV": [0.0, 0.61], "net_spin_μB": 0, "structure": "One In lies on a 4-fold site of Sn, with 3 O at 2.30 to 2.46 Å and 1 F at 2.53 Å. One F lies on a 4-fold site of O, with 3 Sn at 2.32 to 2.36 Å, 1 In at 2.53 Å and 4 O at 2.62 to 2.72 Å. Those two atoms are 2.53 Å apart.", "energy_eV": {"HSE06": 185.505}, "of_which_Kumagai_Oba_correction_eV": 0, "nearest_atoms": ["In -1.01 0.01 -0.76", "F 1.01 -0.01 0.76", "O -2.85 0.02 0.64", "Sn 0.97 -2.07 1.82", "Sn 0.97 2.07 1.82", "Sn 2.98 0.00 -0.54", "O -0.83 1.98 0.66", "O -0.86 -1.98 0.68", "O 2.85 -1.87 0.61", "O 2.83 1.88 0.61"]}], "search": {"charges_tried": [-2, -1, 0, 1, 2], "r2SCAN_relaxations_in_the_small_cell": 246, "r2SCAN_relaxations_in_the_main_cell": 10, "HSE06_relaxations": 2}, "host_crystal": {"lattice": "relaxed in r²SCAN", "primitive_cell_Å": ["3.8076 0.0000 0.0000", "0.0000 3.8076 0.0000", "0.0000 0.0000 4.9395"], "atoms_Å": ["Sn 0.9519 0.9519 1.1471", "Sn 2.8557 2.8557 3.7924", "O 2.8557 0.9519 0.0000", "O 0.9519 2.8557 0.0000"], "static_permittivity_in_r2SCAN_xx_yy_zz": [20.8, 20.8, 11.6], "supercells": {"small": {"atoms": 72, "nearest_image_Å": 11.3}, "main": {"atoms": 120, "nearest_image_Å": 13, "matrix": [[-1, -2, 2], [2, 1, 2], [-2, 3, 0]], "k_point": [0.23, -0.23, -0.25]}, "large": {"atoms": 240, "nearest_image_Å": 17}}}, "notes_on_the_results": {"notes_with_values_in_HSE06_unless_they_name_another_method": ["In_Sn(+1) has a state whose carrier is too diffuse for this cell (34% of it is on the far half of the atoms), which isn't counted. As the cell gives it, it would be stable by up to 0.19 eV, so a level near that band may be missing.", "In_Sn(0) has a state whose carrier is too diffuse for this cell (34% of it is on the far half of the atoms), which isn't counted. As the cell gives it, it would be stable by up to 0.16 eV, so a level near that band may be missing."]}, "run_times": ["search of many r²SCAN relaxations, four at a time, in the small cell, 9 runs (72 atoms): 539 to 1,741 s each on 16 vCPUs (AMD EPYC).", "r²SCAN relaxation, in the main cell, 11 runs: 53 to 184 s each on 8 vCPUs (AMD EPYC, Intel Xeon).", "HSE06 band edges, in the primitive cell (4 atoms): 7 s on 32 vCPUs (AMD EPYC).", "r²SCAN band edges, in the primitive cell, 2 runs (4 atoms): 6 to 8 s each on 32 vCPUs (AMD EPYC).", "HSE06 relaxation, in the main cell, 3 runs: 6 to 7 s each on one H100.", "r²SCAN relaxation, in the large cell, 2 runs: 5 s each on one H100."]}